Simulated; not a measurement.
{"formula": "Cr3S4", "space_group": "C2/m", "property": "surface energy and work function", "of": {"face": "(2 0 -1)", "termination": "S, with Cr at 0.29 Å beneath it as cut"}, "method": {"name": "r²SCAN on a slab", "program": "dft", "known_error": "In our r²SCAN tests on four faces of Fe and Ni, work functions were 0.25 to 1.0 eV too low, and Fe's mean surface energy matched measurement; other magnets' are untested."}, "notes": ["The slab was started in the crystal's magnetic order, and no other was tried at the face.", "The surface stress is rough: in our test on one face of a metal, it went from 0.8 to 1.9 N/m with the mesh and the thickness.", "The moments are sizes, for each element's outermost atoms, however deep those lie. Each is within a sphere whose radius is about 0.4 of its atom's shortest bond, so a change in that bond at the face changes the value by that alone.", "The cut breaks 8.9 Cr–S (2.44 Å) bonds per nm², for the two new faces together.", "The slab is bare and stoichiometric. A learned potential (PET-OMat) chose its cut and starting positions, from which r²SCAN relaxed it. A reconstruction may have been missed, and no other thickness was tried.", "The remaining notes are on the crystal's structure and ground state.", "Without a U, r²SCAN can turn an insulating sulfide or selenide with moments into a metal, as r²SCAN did GaV₄S₈ in our tests, though most such metals had no gap in HSE06 either.", "r²SCAN can give a metal moments that are too large, or that the real one lacks, and can choose the wrong order.", "r²SCAN's large moments on Cr made several metals' volumes over 5% too large in our tests."], "caution": "The crystal's structure or ground state is in some doubt; see the notes after the results.", "structure": {"cell": {"a": 12.664, "b": 3.47, "c": 5.966, "beta": 116.74}, "sites": [["Cr", "2a", 0, 0, 0], ["Cr", "4i", 0.2588, 0, 0.2795], ["S", "4i", 0.1241, 0, 0.4557], ["S", "4i", 0.3627, 0, 0.0195]], "relaxed_in": "r²SCAN", "starting_structure": "a calculated one from the Materials Project", "slab": {"atoms": 28, "thickness_A": 10.4, "surface_cell": {"a": 3.47, "b": 12.91, "gamma": 90.0}}}, "values": {"surface_energy_J_per_m2": 0.51, "work_function_eV": 4.73, "tensile_surface_stress_averaged_over_directions_N_per_m": 1.2, "outer_atoms_move_out_from_slab_middle_A": {"S": -0.03}, "moment_within_spheres_of_topmost_atoms_μB": {"Cr": 2.7}, "their_moment_within_spheres_in_the_crystal_μB": {"Cr": 2.62}}, "ground_state": {"method": "r²SCAN", "program": "dft", "energy_above_hull_meV_per_atom": 0, "magnetic_order": "antiferromagnetic"}, "notes_on_the_results": {"notes": ["The remaining notes are on the crystal's structure and ground state.", "Against the structure on which the magnetic orders were first compared, the lowest one's relaxation strains the crystal by up to 1.9% and shifts atoms by up to 0.07 Å."]}, "run_times": {"this_property": ["The learned potential PET-OMat, first guess at the structure, which DFT may not use (14 atoms): 9 s on 4 vCPUs (AMD EPYC).", "The learned potential PET-OMat, screening and relaxations of candidate slabs, 4 runs: from 29 s (at most 96 atoms, 1 face) to 2.9 min (at most 96 atoms, 14 faces) on 16 vCPUs (AMD EPYC), summing to 4.9 min.", "r²SCAN relaxation in a fixed cell, 5 runs (spin-polarised, cell with vacuum): from 42 s (28 atoms, 33 k-points, 6 steps) to 3.1 min (28 atoms, 36 k-points, 11 steps) on 16 vCPUs (AMD EPYC), summing to 8.1 min.", "r²SCAN single point, 9 runs (spin-polarised): from 38 s (28 atoms, 80 k-points, cell with vacuum) to 2.5 min (28 atoms, 72 k-points, cell with vacuum) on 16 vCPUs (AMD EPYC), summing to 12 min.", "Together these used 6.8 vCPU-hours.", "These runs were for 5 cuts of its faces together."]}}